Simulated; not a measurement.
{"formula": "CaGa2Se4", "space_group": "Fddd", "property": "point defect", "of": {"defect": "Ga vacancy", "site": ["Ga", "32h", 0.0848, 0.3044, 0.2497]}, "method": {"name": "r²SCAN supercell at one k-point, searched from several starting structures in PBEsol, corrected for its size, and set against HSE06's band edges", "program": "VASP 6.6.1, with our DFT code for the band edges and the permittivity, and pydefect 0.10.1 for the correction", "known_error": "This sort of defect wasn't checked systematically, but donors' levels deeper than 0.1 eV were 0.4 eV from measured ones on average, and anion vacancies' 0.6 eV, and localised holes were up to 0.8 eV too deep; formation energies were 0.5 eV off for Schottky and Frenkel pairs, nearly all in halides, and a like calculation of neutral oxygen vacancies was 0.8 eV off."}, "notes": ["At a charge of −1 or above, the vacancy's holes can bond the anions around it in many ways. So further starting structures brought those anions together, or moved one towards the empty site. The most promising new structures, if any, were also relaxed in r²SCAN, and count where it finds them clearly lower. A still lower one isn't ruled out.", "The remaining notes are on the crystal's structure and ground state.", "The gap in r²SCAN is typically 20 to 30% too narrow, by our tests."], "caution": "Some of these results are doubtful; see the notes after them.", "structure": {"origin_choice": 2, "cell": {"a": 12.737, "b": 21.107, "c": 21.213}, "sites": [["Ca", "8a", 0.125, 0.125, 0.125], ["Ca", "8b", 0.125, 0.125, 0.625], ["Ca", "16g", 0.125, 0.125, 0.3729], ["Ga", "32h", 0.0848, 0.3044, 0.2497], ["Ga", "32h", 0.1237, 0.2612, 0.7506], ["Se", "32h", 0.0021, 0.0932, 0.2486], ["Se", "32h", 0.016, 0.083, 0.7514], ["Se", "32h", -0.0016, 0.2502, 0.1631], ["Se", "32h", 0.0016, 0.2501, 0.6636]], "relaxed_in": "r²SCAN", "starting_structure": "a measured one from the Crystallography Open Database"}, "values": {"host_band_gap_eV": 3.03, "stable_charges": [2, 1, -1, -2, -3], "further_charges_may_be_stable": true, "transition_levels": [{"charges": "+2/+1", "above_valence_band_eV": 0.42, "below_conduction_band_eV": 2.61}, {"charges": "+1/-1", "above_valence_band_eV": 1.16, "below_conduction_band_eV": 1.88}, {"charges": "-1/-2", "above_valence_band_eV": null, "below_conduction_band_eV": null}, {"charges": "-2/-3", "above_valence_band_eV": 1.84, "below_conduction_band_eV": 1.19, "kind": "hole localised at the defect"}], "formation_energy_with_fermi_level_at_valence_band_top_eV": {"+2": 0.58, "+1": 1.0, "-1": 3.32, "-2": 4.59, "-3": 6.43}, "formation_energy_with_fermi_level_in_mid_gap_eV": 1.56, "growth_for_these_energies": {"favours_the_defect": "most", "chemical_potentials_from_elements_at_0_K_eV": {"Ga": -1.79}, "in_equilibrium_with": ["elemental Se", "solid CaSe from the Materials Project"]}, "opposite_growth": {"chemical_potentials_from_elements_at_0_K_eV": {"Ga": -0.58}, "in_equilibrium_with": ["solid CaSe from the Materials Project", "solid GaSe from the Materials Project"], "adds_to_formation_energy_eV": 1.21}, "unpaired_electrons": {"+2": 1, "+1": 0, "-1": 0, "-2": 1, "-3": 0}, "capture_of_a_carrier": {"charge_before": -2, "captures": "electron", "zero_phonon_line_eV": 1.19, "relaxation_energy_eV": 0.48, "mean_phonon_energy_meV": 21, "huang_rhys_factor": 23.1, "classical_barrier_to_nonradiative_capture_eV": 0.26, "emission_peak_if_radiative_eV": 0.71, "emission_width_at_300_K_eV": 0.38}}, "ground_state": {"method": "r²SCAN", "program": "our DFT code", "energy_above_hull_meV_per_atom": 0, "magnetic_order": "none"}, "notes_on_the_results": {"notes": ["Charges from +3 to −3 were calculated, in a supercell of 56 atoms whose images lie 12.3 Å apart. There, at one mean-value k-point, away from Γ, VASP relaxed 55 defect structures with PBEsol, and then, with r²SCAN, the best at each charge that the defect held. A relaxation stops, often at its first step in the second functional, once it is predicted to gain under 4 meV more in the first or 8 meV in the second, and that gain is counted. One that runs out of steps may have up to 50 meV left. The size correction (after Kumagai and Oba) uses a static permittivity of 9.8 to 12.6 by axis. Of two sites it is on the one that is lowest at a charge of −3, by 0.14 eV in PBEsol. Its other charges were started only there, and on another site its levels may differ.", "Aligned by the mean electrostatic potential, HSE06's valence-band top lies 0.28 eV below r²SCAN's, and its conduction-band bottom 0.31 eV above r²SCAN's, whose gap is 2.44 eV with the supercell's settings. Unless it is said below, a deep level stays put while those edges move, so its depth changes by that edge's shift.", "The level (+1/−1) is where those two charges cross, but the charge 0 may be stable between them, since its hole might trap itself in so polar a crystal, and no distortion that would trap it was calculated. The charge of +1 may not be stable at all, since the state at a charge of 0 may lie lower. The level (−1/−2) isn't settled, since if the localised hole comes out too deep, it comes out too near the valence band. The crossing (−1/−3) doesn't depend on that, and lies 1.56 eV above the valence-band top. At the level (−2/−3) the hole is localised on a pair of Se that were 3.61 Å apart. Its energy is taken from the orbital that it empties, in the distorted cell with that orbital filled, since r²SCAN would spread it out, and moves with the valence-band top from r²SCAN to HSE06.", "At a charge of −3, its 4 nearest Se (at first 2.39 to 2.43 Å away) move by up to 0.2 Å outwards and 0.1 Å inwards. At a charge of −1, one Se atom nearby moves 1.1 Å towards the site, and then has 1 Se at 2.42 Å, 1 Ga at 2.57 Å and 1 Ca at 2.93 Å. At a charge of +1, one Se atom nearby moves 2.0 Å, into the empty site, and then has 2 Se at 2.36 to 2.39 Å. At a charge of +2, with one unpaired electron and 85% of the atoms' spin on two Se, one Se atom nearby moves 2.1 Å, into the empty site, and then has 2 Se at 2.38 Å. At a charge of −2 the defect has the localised hole. It is shared by two Se, which close from 3.61 to 3.22 Å and hold 38% and 34% of its orbital.", "At a charge of −2 the defect can capture an electron from the conduction-band bottom, which frees 1.19 eV. The atoms then move, by 4.4 amu^½ Å in mass-weighted distance, and give 0.48 eV to phonons, so the emission peaks at 0.71 eV. Of that relaxation, 0.13 eV is the correction for the cell's size, mostly for the ions' polarisation beyond it. The motion and its forces are only those within the cell. By the forces that set off that motion, the phonons' mean energy is 21 meV, and so the Huang–Rhys factor is 23. That makes the band 0.23 eV wide at half its height in the cold, and 0.38 eV at 300 K. The two states' parabolas cross 0.26 eV up, which is the classical barrier to capture without light. Any error in HSE06's gap passes into these energies. Stiff modes rule the phonons' mean energy, so the Huang–Rhys factor is a lower bound. In our tests in GaN, this method's emission peaks were 0.15 to 0.9 eV too low.", "These further numbers aren't settled. States at a charge of +3 and 0 aren't counted, since this method can't put a further, loosely held hole on the same footing as the trapped first one. If they are counted, then by r²SCAN's own states, at +3, +2, +1, 0, −1, −2 and −3, without the trapped one, (+3/+2) lies 0.13 eV above the valence-band top, and the metastable (0/−1) lies 1.00 eV above the valence-band top.", "These numbers aren't settled, and are only for information. Counted from the valence-band top, the runs put the level (−1/−2) at 1.27 eV.", "With the Fermi level less than 0.89 eV below the conduction-band bottom its energy is below zero, so it would form until it had pushed the Fermi level back.", "The size correction reaches 1.8 eV, so the energy at a charge of −3 is less sure. The charge −2 is stable by only 0.29 eV, which is within this method's error, so it may not be stable at all. Only the nearest neighbours are listed, so longer bonds may be left out. HSE06 often makes so wide a gap too narrow, by a few tenths of an eV or, in the widest, by over 2 eV, so levels may lie further from one edge or both than is given, and one just inside the true gap may be missed. The edges' error also passes into the formation energies of charged states, and of those with a shallow or localised carrier.", "The remaining notes are on the crystal's structure and ground state.", "An estimate puts this formula's other structure higher. It rests on a stored DFT result in our DFT code's r²SCAN+rVV10, shifted by a fit to the scale of our DFT code's r²SCAN. Only the shift depends on a structure that a learned potential relaxed."]}, "run_times": {"this_property": ["Our DFT code, r²SCAN single point (56 atoms, 2×2×2 k-mesh): 39 s on 4 vCPUs (AMD EPYC).", "Our DFT code, HSE06 single point with band energies (56 atoms, 4 k-points, bands at 3 k-points): 15 min on 32 vCPUs (AMD EPYC).", "Our DFT code, r²SCAN single point with band energies (56 atoms, 3×3×3 k-mesh, bands at 4 k-points): 35 s on 16 vCPUs (AMD EPYC).", "Our DFT code, r²SCAN DFPT Γ-point phonons, permittivity and Born charges with their ground state (56 atoms, 16 k-points, further k-points of its own for the field's response): 9.6 min on 16 vCPUs (AMD EPYC).", "pydefect, finite-size charge corrections, 69 runs: 1 to 3 s each on 4 vCPUs, summing to 2.5 min.", "Its runs, timed or not, include those on the perfect crystal, and any on an element, but not those behind its hull of competing phases."]}}